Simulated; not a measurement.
{"formula": "MgTeO3", "space_group": "Pnma", "property": "relaxed structure and formation energy", "method": {"name": "r²SCAN", "program": "our DFT code", "known_error": "On oxides and halides in our tests, it missed measured formation enthalpies by 0.07 eV per atom and volumes by 1% on average. Its competing phases and elements may have used any of our builds. Put on one zero, their energies agreed within 0.13 meV per atom in nine of ten, but about one magnetic run in fifty ended in another state."}, "notes": ["A learned potential took the relaxation's first steps, and DFT finished it. No distortion of lower symmetry was looked for, except any that an order of spins or orbitals brings, so the crystal may be unstable against one.", "The values with spin–orbit coupling rest on a further run, with no atom moved. All the others leave it out. In our tests on six compounds, our DFT code and VASP differed by 0.01 eV per atom on average in the coupling's effect on the formation energy.", "The hull is built from a list of measured and predicted phases of these elements, in the same method. Most of those were relaxed by a learned potential and then loosely by DFT, which in a few left the potential's cell as it was.", "A label such as O1 counts that element's sites, in the structure's order.", "The formation energy is relative to hcp Mg, trigonal Te and O₂ molecules.", "The gap in r²SCAN is typically 20 to 30% too narrow, by our tests."], "structure": {"cell": {"a": 5.892, "b": 7.998, "c": 5.805}, "sites": [["Mg", "4a", 0, 0, 0], ["Te", "4c", 0.1266, 0.25, 0.4505], ["O", "4c", 0.4234, 0.25, 0.5778], ["O", "8d", 0.2165, 0.0653, 0.2685]], "relaxed_in": "r²SCAN", "before_relaxation": {"source": "a calculated one from the Alexandria database", "space_group": "Pnma", "cell": {"a": 5.961, "b": 8.143, "c": 5.824}, "sites": [["Mg", "4a", 0, 0, 0], ["Te", "4c", 0.128, 0.25, 0.4495], ["O", "4c", 0.4234, 0.25, 0.5825], ["O", "8d", 0.2203, 0.0664, 0.2668]]}}, "values": {"formation_energy_eV_per_atom": -1.847, "energy_above_hull_meV_per_atom": 64, "cohesive_energy_eV_per_atom": 4.35, "band_gap_eV": 3.84, "gap_is_direct": false, "least_direct_gap_eV": 3.88, "density_g_per_cm3": 4.85, "volume_Å3_per_atom": 13.68, "magnetic_order": "none", "formation_energy_with_spin_orbit_eV_per_atom": -1.837, "band_gap_with_spin_orbit_eV": 3.81, "least_direct_gap_with_spin_orbit_eV": 3.85, "dimensions_of_bonding": 3, "is_polar": false, "nearest_neighbours_Å": {"Te–O": 1.89, "Mg–O": 2.08}, "neighbours": {"Mg": "6 O (2 at 2.08, 2 at 2.10 and 2 at 2.21 Å) [MgO₆ octahedron, angles 75 to 105°]", "Te": "3 O (2 at 1.89 and 1 at 1.90 Å) [TeO₃ trigonal pyramid]", "O1": "1 Te at 1.90 Å and 2 Mg at 2.10 Å", "O2": "1 Te at 1.89 Å and 2 Mg at 2.08 and 2.21 Å"}, "shortest_distances_of_other_pairs_Å": {"Mg–Mg": 4.0}, "lowest_mixture_of_other_formulas": [{"formula": "Mg2Te3O8", "space_group": "C2/c", "share_of_atoms": 0.65, "formation_energy_eV_per_atom": -1.742, "structure_is_from": "the Materials Project"}, {"formula": "Mg3TeO6", "space_group": "R-3", "share_of_atoms": 0.333, "formation_energy_eV_per_atom": -2.336, "structure_is_from": "the Materials Project"}, {"formula": "Te", "share_of_atoms": 0.017}], "energy_above_that_mixture_meV_per_atom": 64}, "notes_on_the_results": {"notes": ["Through its 6 O, Mg shares edges with 2 Te, and corners with 6 Mg (Mg–O–Mg 145 to 149°) and 2 Te. Through its 3 O, Te shares edges with 2 Mg, and corners with 2 Mg.", "Another structure of this formula, one built by analogy with a form of MgSeO₃, in space group Pnma too, lies 2 meV per atom below the crystal, which counts as a tie, and its volume is about 11% smaller.", "No moments survive from a start with parallel spins.", "The band gap is indirect, from a point near k = (0, 0, 0.4) to the zone-boundary point k = (0, 0.5, 0.5). The least direct gap lies at the zone-boundary point k = (0, 0.5, 0.5). Here k is in the reciprocal axes of the conventional cell."]}, "run_times": {"relaxation_and_ground_state": ["The learned potential PET-MAD, first guess at the structure, which DFT may not use (20 atoms): 13 s on 4 vCPUs (AMD EPYC).", "Our DFT code, r²SCAN single point, 3 runs (20 atoms): from 9 s (24 k-points) to 23 s (150 k-points) on 4 vCPUs (AMD EPYC), summing to 47 s.", "Our DFT code, r²SCAN relaxation (20 atoms, 36 k-points, 5 steps): 17 s on 4 vCPUs (AMD EPYC).", "Our DFT code, r²SCAN single point with band energies (20 atoms, 36 k-points, bands at 73 k-points): 9 s on 16 vCPUs (AMD EPYC).", "Our DFT code, r²SCAN single point with band energies (20 atoms, 36 k-points, bands at 28 k-points): 17 s on 4 vCPUs (AMD EPYC).", "Our DFT code, r²SCAN+SOC single point with band energies (20 atoms, 24 k-points, bands at 13 k-points): 11 s on 16 vCPUs (AMD EPYC).", "Together these used 12 vCPU-minutes."]}}